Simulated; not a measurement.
{"formula": "RhIr2", "space_group": "P-3m1", "property": "plasma frequency and Fermi velocity", "method": {"name": "r²SCAN", "program": "The DFT code and BoltzTraP2 26.3.1", "known_error": "In our tests on 28 metals, its plasma frequencies missed the measured ones by 13% in the median and were mostly too high, most of all in the magnets Fe and FeSn, at 1.7 and 2.6 times the measured."}, "notes": ["BoltzTraP2 interpolated the bands from 449 irreducible k-points. The sums over the Fermi surface are at 300 K, without spin–orbit coupling. The plasma frequency is Drude's, unscreened. All electrons are taken to have one mean free path λ, which isn't calculated. Correlations that make electrons heavier are left out."], "caution": "The crystal's structure or ground state is in some doubt; see the notes after the results.", "values": {"plasma_frequency_eV": 9.46, "rms_fermi_velocity_1e5_m_per_s": 7.29, "resistivity_times_mean_free_path_1e-16_ohm_m2": 4.18, "lowest_plasma_frequency_eV": 8.78, "highest_plasma_frequency_eV": 9.79, "resistivity_times_mean_free_path_along_best_axis_1e-16_ohm_m2": 3.83, "resistivity_times_mean_free_path_along_worst_axis_1e-16_ohm_m2": 5.1}, "structure": {"cell": {"a": 2.708, "c": 6.633}, "sites": [["Rh", "1a", 0, 0, 0], ["Ir", "2d", "1/3", "2/3", 0.3338]], "relaxed_in": "r²SCAN", "starting_structure": "a calculated one from the Alexandria database"}, "ground_state": {"method": "r²SCAN", "program": "dft", "energy_above_hull_meV_per_atom": 10, "magnetic_order": "none"}, "notes_on_the_results": {"notes": ["The plasma frequency is 9.79 eV in the ab plane and 8.78 along c, with a root mean square of 9.46. On their own k-mesh, these sums have 0.90 states per eV and atom at the Fermi level.", "The resistivity times λ is 3.83 × 10⁻¹⁶ Ω m² in the ab plane and 5.10 along c, with a harmonic mean of 4.18.", "The remaining notes are on the crystal's structure and ground state.", "The crystal lies 10 meV per atom above another structure of this formula, one from Alexandria in space group Immm."]}, "run_times": {"this_property": ["r²SCAN single point with band energies, 3 runs (3 atoms, 1,125 k-points): from 9 s (bands at 204 k-points) to 12 s (bands at 320 k-points) on 4 vCPUs, summing to 30 s.", "BoltzTraP2, band interpolation and Boltzmann transport, 2 runs (3 atoms, 8 bands): 14 s (449 irreducible k-points) and 19 s (204 irreducible k-points) on 4 vCPUs (AMD EPYC).", "Together these used 4.2 vCPU-minutes."]}}